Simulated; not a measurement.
{"formula": "Ba5Mg4Zn4", "space_group": "I4/m", "property": "relaxed structure and formation energy", "method": {"name": "r²SCAN", "program": "dft", "known_error": "On alloys and other crystals with few anions or none in our tests, it missed measured formation enthalpies by 0.05 eV per atom and volumes by 1.5% on average. Its competing phases and elements may have used one too. Put on one zero, their energies agreed within 0.13 meV per atom in nine of ten, but about one magnetic run in fifty ended in another state."}, "notes": ["A learned potential took the relaxation's first steps, and DFT finished it. No distortion of lower symmetry was looked for, except any that an order of spins or orbitals brings, so the crystal may be unstable against one.", "The hull is built from a list of measured and predicted phases of these elements, in the same method. Most of those were relaxed by a learned potential and then loosely by DFT, which in a few left the potential's cell as it was.", "The states at the Fermi level are averaged over about 0.1 eV.", "A label such as Ba1 counts that element's sites, in the structure's order.", "The formation energy is relative to bcc Ba, hcp Mg and hcp Zn.", "Our list of phases has no other structure of this formula, so none was compared."], "structure": {"cell": {"a": 13.129, "c": 4.903}, "sites": [["Ba", "2a", 0, 0, 0], ["Ba", "8h", 0.2898, 0.3666, 0], ["Mg", "8h", 0.098, 0.5649, 0], ["Zn", "8h", 0.0484, 0.2781, 0]], "relaxed_in": "r²SCAN", "before_relaxation": {"source": "a calculated one from the Alexandria database", "space_group": "I4/m", "cell": {"a": 13.2, "c": 4.923}, "sites": [["Ba", "2a", 0, 0, 0], ["Ba", "8h", 0.2903, 0.3665, 0], ["Mg", "8h", 0.0987, 0.566, 0], ["Zn", "8h", 0.0484, 0.2755, 0]]}}, "values": {"formation_energy_eV_per_atom": -0.126, "energy_above_hull_meV_per_atom": 30, "cohesive_energy_eV_per_atom": 1.89, "band_gap_eV": 0.0, "states_at_fermi_level_per_eV_per_atom": 0.77, "unenhanced_sommerfeld_coefficient_mJ_per_K2_per_mol_of_atoms": 1.81, "density_g_per_cm3": 4.11, "volume_Å3_per_atom": 32.5, "magnetic_order": "none", "dimensions_of_bonding": 3, "is_polar": false, "nearest_neighbours_Å": {"Mg–Zn": 2.82, "Ba–Zn": 3.38}, "neighbours": {"Ba1": "4 Zn at 3.71 Å and 8 Ba at 4.09 Å [distorted cuboctahedron]", "Ba2": "5 Zn (1 at 3.38, 2 at 3.54 and 2 at 3.76 Å), 4 Mg (1 at 3.62, 2 at 3.87 and 1 at 4.01 Å) and 4 Ba (2 at 4.06 and 2 at 4.09 Å)", "Mg": "3 Zn (1 at 2.82 and 2 at 2.95 Å), 5 Mg (1 at 3.09 and 4 at 3.28 Å) and 4 Ba (1 at 3.62, 2 at 3.87 and 1 at 4.01 Å) [1 more Zn at 3.82 Å]", "Zn": "3 Mg (1 at 2.82 and 2 at 2.95 Å) and 6 Ba at 3.38 to 3.76 Å"}, "lowest_mixture_of_other_formulas": [{"formula": "Ba2Zn3", "space_group": "Immm", "share_of_atoms": 0.481, "formation_energy_eV_per_atom": -0.215, "structure_is_from": "Alexandria"}, {"formula": "BaMg2", "space_group": "P6_3/mmc", "share_of_atoms": 0.462, "formation_energy_eV_per_atom": -0.097, "structure_is_from": "the Materials Project"}, {"formula": "Ba2Zn", "space_group": "I4/mmm", "share_of_atoms": 0.058, "formation_energy_eV_per_atom": -0.149, "structure_is_from": "the Materials Project"}], "energy_above_that_mixture_meV_per_atom": 30}, "notes_on_the_results": {"notes": ["The relaxed crystal is itself among the listed phases, one from Alexandria.", "No lower state came from starting with parallel or opposed spins."]}, "run_times": {"relaxation_and_ground_state": ["The learned potential PET-MAD, first guess at the structure, which DFT may not use (13 atoms): 14 s on 4 vCPUs (AMD EPYC).", "r²SCAN single point, 7 runs (13 atoms): from 11 s (80 k-points, light settings) to 39 s (81 k-points, spin-polarised, light settings) on 4 vCPUs (AMD EPYC), summing to 3.0 min.", "r²SCAN single point, 5 runs: from 12 s (13 atoms, 320 k-points) to 52 s (13 atoms, 81 k-points, spin-polarised, light settings) on 16 vCPUs (AMD EPYC), summing to 2.2 min.", "r²SCAN relaxation (13 atoms, 96 k-points, 5 steps): 13 s on 16 vCPUs (AMD EPYC).", "r²SCAN single point with band energies (13 atoms, 135 k-points, bands at 101 k-points): 17 s on 16 vCPUs (AMD EPYC).", "Together these used 55 vCPU-minutes."]}}